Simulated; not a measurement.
{"formula": "LaY2In", "space_group": "Immm", "property": "electric field gradients and quadrupole couplings", "method": {"name": "r²SCAN", "program": "dft", "known_error": "In our tests on 74 crystals, 83 quadrupole couplings of various elements lay typically 10% from the measured ones, and within 25% four times in five, though small ones can be far off."}, "notes": ["The gradients are for atoms at rest. Vzz is the tensor's principal value of largest size. A coupling is the size of eQVzz/h, for the isotope's tabulated quadrupole moment Q (Stone, IAEA, INDC(NDS)-0833, 2021).", "Spin–orbit coupling is left out, which can move the gradients at and beside In. In our tests it moved some heavy elements' by next to nothing, and Bi's in Bi₂Se₃ by over half."], "caution": "Some of these results are doubtful; see the notes after them.", "values": {"sites": {"La": {"Vzz_1e21_V_per_m2": -5.71, "asymmetry": 0.25, "isotope": "139La", "quadrupole_coupling_size_MHz": 28.4, "highest_NQR_line_MHz": 6.06}, "Y": {"Vzz_1e21_V_per_m2": 4.95, "asymmetry": 0.81}, "In": {"Vzz_1e21_V_per_m2": -0.86, "asymmetry": 0.76, "Vzz_axis": "along b", "isotope": "115In", "quadrupole_coupling_size_MHz": 16.0, "highest_NQR_line_MHz": 2.54}}}, "structure": {"cell": {"a": 3.911, "b": 5.625, "c": 11.653}, "sites": [["La", "2a", 0, 0, 0], ["Y", "4j", 0.5, 0, 0.2824], ["In", "2c", 0.5, 0.5, 0]], "relaxed_in": "r²SCAN", "starting_structure": "a calculated one from the Alexandria database"}, "ground_state": {"method": "r²SCAN", "program": "dft", "energy_above_hull_meV_per_atom": 73, "magnetic_order": "none"}, "notes_on_the_results": {"notes": ["By Löwdin's projections, In's p orbital along the axis of Vzz holds 0.83 electrons, and the two across it 0.81 each on average. These counts move charge from anions to cations, so they compare only between sites with like neighbours, and to about 0.03 electron. In our tests an imbalance of under 0.2 electron followed the gradient poorly.", "At La and Y, a coarser mesh of k-points may change the gradient by up to a quarter, or by 0.04 × 10²¹ V/m² where it is small.", "Where the asymmetry is near 1, Vzz's sign and axis say little."]}, "run_times": {"this_property": ["r²SCAN single point with electric field gradients, 2 runs (4 atoms): 6 s (3,000 k-points) and 15 s (8,232 k-points) on 16 vCPUs (AMD EPYC).", "r²SCAN single point (4 atoms, 1,536 k-points): 55 s on 4 vCPUs (Intel Xeon).", "Together these used 9.3 vCPU-minutes."]}}